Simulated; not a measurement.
{"formula": "SrRuF6", "space_group": "P-1", "property": "infrared spectrum", "method": {"name": "r²SCAN, from the harmonic vibrations at Γ and the Born charges, with those charges from Berry phases, and with the electronic permittivity in HSE06", "program": "dft", "known_error": "In our tests of r²SCAN on 200 measured infrared and Raman lines of 41 crystals, half of the frequencies were within 1.6% and nine in ten within 7%, soft ones worst, but no intensity was compared with a measurement; none of those tests was on a magnet."}, "notes": ["In our tests HSE06's electronic permittivity was 5% below the measured one in MnO, and 7 to 25% below PBEsol+U's in four oxides.", "By symmetry, the optical modes are 9Ag, seen in Raman spectra alone; and 12Au, seen in infrared spectra alone.", "Only a few kinds of bond are examined in naming a mode's motion, so it may also stretch others.", "The lines are at their harmonic, transverse frequencies. Stability away from Γ wasn't calculated. Intensities are areas, averaged over directions and for a mole of the formula as it's written. A relative one has the largest as 100, and is null where symmetry forbids the line. Only the main shares of the kinetic energy are given.", "The remaining notes are on the crystal's structure and ground state.", "r²SCAN can choose the wrong magnetic order, or give one to a crystal that really has none."], "caution": "Some of these results are doubtful; see the notes after them.", "structure": {"cell": {"a": 4.637, "b": 4.672, "c": 4.894, "alpha": 97.51, "beta": 97.85, "gamma": 98.33}, "sites": [["Sr", "1a", 0, 0, 0], ["Ru", "1h", 0.5, 0.5, 0.5], ["F", "2i", 0.1634, 0.2628, 0.573], ["F", "2i", 0.2541, 0.5612, 0.1649], ["F", "2i", 0.4369, 0.8401, 0.7456]], "relaxed_in": "r²SCAN", "starting_structure": "a calculated one, made by putting other elements into a structure from the Materials Project or the Crystallography Open Database and relaxing it with the learned potential PET-OMat"}, "values": {"infrared_active_lines": 12, "strongest_line_cm-1": 589, "its_intensity_km_per_mol": 592, "total_intensity_km_per_mol": 2175, "highest_polar_longitudinal_frequency_cm-1": 684, "lines": [{"frequency_cm-1": 91, "symmetry": "Au", "relative_intensity": 21, "raman_active": false, "kinetic_energy": "Sr 71%, F 17%"}, {"frequency_cm-1": 97, "symmetry": "Au", "relative_intensity": 20, "raman_active": false, "kinetic_energy": "Sr 71%, F 15%"}, {"frequency_cm-1": 101, "symmetry": "Ag", "relative_intensity": null, "raman_active": true, "kinetic_energy": "F 100%", "motion": "turns RuF₆ groups"}, {"frequency_cm-1": 122, "symmetry": "Au", "relative_intensity": 29, "raman_active": false, "kinetic_energy": "Sr 69%, F 21%"}, {"frequency_cm-1": 142, "symmetry": "Ag", "relative_intensity": null, "raman_active": true, "kinetic_energy": "F 100%", "motion": "turns RuF₆ groups"}, {"frequency_cm-1": 159, "symmetry": "Ag", "relative_intensity": null, "raman_active": true, "kinetic_energy": "F 100%", "motion": "turns RuF₆ groups"}, {"frequency_cm-1": 214, "symmetry": "Ag", "relative_intensity": null, "raman_active": true, "kinetic_energy": "F 100%", "motion": "bends RuF₆ groups"}, {"frequency_cm-1": 218, "symmetry": "Au", "relative_intensity": 3, "raman_active": false, "kinetic_energy": "F 85%", "motion": "bends RuF₆ groups"}, {"frequency_cm-1": 232, "symmetry": "Au", "relative_intensity": 2, "raman_active": false, "kinetic_energy": "F 96%", "motion": "bends RuF₆ groups"}, {"frequency_cm-1": 241, "symmetry": "Au", "relative_intensity": 0, "raman_active": false, "kinetic_energy": "F 91%", "motion": "bends RuF₆ groups"}, {"frequency_cm-1": 251, "symmetry": "Ag", "relative_intensity": null, "raman_active": true, "kinetic_energy": "F 100%", "motion": "bends RuF₆ groups"}, {"frequency_cm-1": 261, "symmetry": "Au", "relative_intensity": 4, "raman_active": false, "kinetic_energy": "F 84%, Ru 16%", "motion": "bends RuF₆ groups"}, {"frequency_cm-1": 264, "symmetry": "Ag", "relative_intensity": null, "raman_active": true, "kinetic_energy": "F 100%", "motion": "bends RuF₆ groups"}, {"frequency_cm-1": 274, "symmetry": "Au", "relative_intensity": 6, "raman_active": false, "kinetic_energy": "F 86%", "motion": "bends RuF₆ groups"}, {"frequency_cm-1": 322, "symmetry": "Au", "relative_intensity": 5, "raman_active": false, "kinetic_energy": "F 83%, Ru 17%", "motion": "bends RuF₆ groups"}, {"frequency_cm-1": 527, "symmetry": "Ag", "relative_intensity": null, "raman_active": true, "kinetic_energy": "F 100%", "motion": "stretches Ru–F antisymmetrically"}, {"frequency_cm-1": 537, "symmetry": "Au", "relative_intensity": 81, "raman_active": false, "kinetic_energy": "F 70%, Ru 30%", "motion": "stretches Ru–F antisymmetrically"}, {"frequency_cm-1": 539, "symmetry": "Au", "relative_intensity": 96, "raman_active": false, "kinetic_energy": "F 65%, Ru 34%", "motion": "stretches Ru–F antisymmetrically"}, {"frequency_cm-1": 543, "symmetry": "Ag", "relative_intensity": null, "raman_active": true, "kinetic_energy": "F 100%", "motion": "stretches Ru–F antisymmetrically"}, {"frequency_cm-1": 589, "symmetry": "Au", "relative_intensity": 100, "raman_active": false, "kinetic_energy": "F 72%, Ru 28%", "motion": "stretches Ru–F antisymmetrically"}, {"frequency_cm-1": 620, "symmetry": "Ag", "relative_intensity": null, "raman_active": true, "kinetic_energy": "F 100%", "motion": "stretches Ru–F symmetrically"}]}, "ground_state": {"method": "r²SCAN", "program": "dft", "energy_above_hull_meV_per_atom": 0, "magnetic_order": "antiferromagnetic", "kind_of_order_is_decided_in_this_method": false}, "notes_on_the_results": {"notes": ["The second strongest line, at 539 cm⁻¹, is 96% as strong as the strongest, so a small error could make them change places.", "The Born charges, as means over directions and each element's atoms, are 2.73 for Sr, 3.83 for Ru and −1.09 for F. A line's dipole needn't follow from the mean Born charges, since their principal values run from −2.07 to −0.53 for F.", "The remaining notes are on the crystal's structure and ground state.", "The crystal's relaxation began in space group R-3 with 8 atoms in the primitive cell, and didn't keep that symmetry.", "The magnetic order is undecided, since the lowest states are too close to rank with confidence.", "Without a U, the gap in r²SCAN of a compound with moments on an open d shell can be several times too narrow.", "The ground state leaves out spin–orbit coupling, which is strong on Ru, and can change or remove the moments, and with them the order and any gap."]}, "run_times": {"this_property": ["r²SCAN finite-difference Γ-point phonons with their ground state (16 atoms, 216 k-points, spin-polarised): 19 min on 16 vCPUs (Intel Xeon).", "r²SCAN single point with Berry-phase polarisation, 25 runs (16 atoms, 256 k-points, spin-polarised): 38 s to 1.9 min each on 16 vCPUs, summing to 32 min.", "HSE06 single point (16 atoms, 40 k-points, spin-polarised): 73 s on 16 vCPUs (Intel Xeon).", "HSE06 DFPT permittivity and Born charges with their ground state (16 atoms, 40 k-points, spin-polarised): 20 min on 32 vCPUs (Intel Xeon).", "Together these used 24 vCPU-hours."]}}